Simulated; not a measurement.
{"formula": "AcPuO5H", "space_group": "C2/c", "property": "band gap", "method": {"name": "HSE06, without phonons or spin–orbit coupling", "program": "dft", "known_error": "We have no test on such magnets, and in our tests on four magnetic dioxides of actinides HSE06 missed the measured gap by 0.3 eV on average."}, "notes": ["Whether the gap is direct is judged in the zone of the magnetic cell, which is twice as large as the crystal's primitive cell and folds its bands.", "Spin–orbit coupling, which is left out, splits a partly filled f shell, and may change this gap markedly.", "The remaining notes are on the crystal's structure and ground state.", "A partly filled 5f shell has several states in r²SCAN, and a calculation can end in one that is up to 0.1 eV per atom above the lowest, with another gap and another ranking of the magnetic orders.", "r²SCAN puts the filled 5f levels of plutonium too high and the empty ones too low, so the real gap may be much wider than r²SCAN's, as it was by 1.5 to 2 eV in our tests of three dioxides.", "r²SCAN can choose the wrong magnetic order, or give one to a crystal that really has none."], "caution": "The crystal's structure or ground state is in some doubt; see the notes after the results.", "values": {"band_gap_eV": 2.62, "gap_type": "direct", "least_direct_gap_eV": 2.62, "band_gap_with_spin_orbit_eV": null}, "structure": {"cell": {"a": 6.516, "b": 9.391, "c": 7.56, "beta": 98.55}, "sites": [["Ac", "4e", 0, 0.3728, 0.25], ["Pu", "4a", 0, 0, 0], ["O", "4e", 0, 0.1132, 0.25], ["O", "8f", 0.112, 0.1836, 0.6366], ["O", "8f", 0.209, 0.4534, 0.993], ["H", "4e", 0, 0.8015, 0.25]], "relaxed_in": "r²SCAN", "starting_structure": "a calculated one from the Alexandria database"}, "ground_state": {"method": "r²SCAN", "program": "dft", "energy_above_hull_meV_per_atom": 69, "band_gap_eV": 0.94, "band_gap_with_spin_orbit_eV": 0.84, "magnetic_order": "antiferromagnetic", "kind_of_order_is_decided_in_this_method": false}, "notes_on_the_results": {"notes": ["HSE06 with spin–orbit coupling isn't set up here for magnets. The change that the coupling makes in r²SCAN would leave a gap of 2.52 eV, but what it does to this partly filled shell there needn't hold in HSE06.", "The remaining notes are on the crystal's structure and ground state.", "The ground state's moments on plutonium are the spins alone, without the orbital moments that spin–orbit coupling brings. The real moments on plutonium, and their order, may be quite different, or they may vanish.", "The magnetic order is undecided, since the lowest states are too close to rank with confidence.", "The ground state's band edges weren't searched for again with spin–orbit coupling, so its gap with that may be too wide."]}, "run_times": {"this_property": ["HSE06 single point with band energies, 2 runs (32 atoms, 12 k-points, bands at 1 k-point, spin-polarised): 9.4 to 9.9 min each on 32 vCPUs (Intel Xeon).", "PBEsol+U single point, 2 runs (32 atoms, 6 k-points, spin-polarised): 32 to 54 s each on 4 vCPUs (Intel Xeon).", "PBEsol+U search for the lowest filling of the orbitals (32 atoms, 6 k-points, spin-polarised, light settings): 4.4 min on 4 vCPUs (Intel Xeon).", "Together these used 11 vCPU-hours."]}}